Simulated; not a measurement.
{"formula": "AgMg2InS4", "space_group": "I-42m", "property": "point defect", "of": {"defect": "Al on Mg's site"}, "method": {"name": "r²SCAN supercell at one k-point, searched from several starting structures in PBEsol, corrected for its size, and set against HSE06's band edges", "program": "VASP 6.6.1, with our DFT code for the band edges and the permittivity, and pydefect 0.10.1 for the correction", "known_error": "Twenty donors' levels were 0.15 eV from measured ones on average, but the seven deeper than 0.1 eV were 0.4 off and the worst 1.4; formation energies were 0.5 eV off for Schottky and Frenkel pairs, nearly all in halides, and a like calculation of neutral oxygen vacancies was 0.8 eV off."}, "notes": ["Charges from +1 to −1 were calculated, in a supercell of 48 atoms whose images lie 10.8 Å apart. There, at one mean-value k-point, away from Γ, VASP relaxed eleven defect structures with PBEsol, and then, with r²SCAN, the best at each charge that the defect held. A relaxation stops, often at its first step in the second functional, once it is predicted to gain under 4 meV more in the first or 8 meV in the second, and that gain is counted. One that runs out of steps may have up to 50 meV left. The size correction (after Kumagai and Oba) uses a static permittivity of 7.4 to 7.6 by axis.", "The remaining notes are on the crystal's structure and ground state.", "r²SCAN puts Cu's and Ag's filled d levels too high, so such a compound's gap is typically 0.6 to 1.1 eV too narrow, and can close."], "caution": "Some of these results are doubtful; see the notes after them.", "structure": {"cell": {"a": 5.797, "c": 11.238}, "sites": [["Ag", "2a", 0, 0, 0], ["Mg", "4d", 0, 0.5, 0.25], ["In", "2b", 0, 0, 0.5], ["S", "8i", 0.2429, 0.2429, 0.3698]], "relaxed_in": "r²SCAN", "starting_structure": "a calculated one from the Alexandria database"}, "values": {"host_band_gap_eV": 2.82, "stable_charges": [1, 0], "further_charges_may_be_stable": true, "transition_levels": [{"charges": "+1/0", "above_valence_band_eV": null, "below_conduction_band_eV": null}], "formation_energy_with_fermi_level_at_valence_band_top_eV": {"+1": -1.26, "0": null, "-1": 4.65}, "formation_energy_with_fermi_level_in_mid_gap_eV": 0.15, "growth_for_these_energies": {"favours_the_defect": "most", "chemical_potentials_from_elements_at_0_K_eV": {"Al": -2.37, "Mg": -2.71}, "in_equilibrium_with": ["the phases into which the crystal would decompose, in its place", "elemental Ag", "solid MgS from the Materials Project", "solid AgInS₂ from the Materials Project", "solid AgAlS₂ from the Materials Project", "solid MgIn₂S₄ from the Materials Project"]}, "unpaired_electrons": {"+1": 0, "0": 1}}, "ground_state": {"method": "r²SCAN", "program": "our DFT code", "energy_above_hull_meV_per_atom": 15, "magnetic_order": "none"}, "notes_on_the_results": {"notes": ["Aligned by the mean electrostatic potential, HSE06's valence-band top lies 0.49 eV below r²SCAN's, and its conduction-band bottom 0.12 eV above r²SCAN's, whose gap is 2.21 eV with the supercell's settings. Unless it is said below, a deep level stays put while those edges move, so its depth changes by that edge's shift.", "It isn't known whether the defect can turn negative.", "At a charge of +1, it has 4 S at 2.29 Å, where Mg had 4 S at 2.45 Å. At a charge of 0 the defect has the localised electron. 40% of its orbital is on one In, with 46% in all on four S nearby. The In's 4 bonds to S, of 2.46 to 2.54 Å, lengthen by between 0.15 and 0.22 Å.", "At a charge of −1 it or the atoms near it can rearrange, but the best such structure that was found misses being stable by 0.51 eV where it comes nearest: it has 4 S at 2.16 to 2.33 Å, where Mg had 4 S at 2.45 Å, and lies 0.3 Å off the site, and one In atom has moved 0.7 Å off its site.", "These energies put the crystal 15 meV per atom above its competing phases of other formulas, which is within the functional's error, so it is taken as level with them, which narrows the chemical potentials' range or fixes them.", "The following capture's numbers are only for information, and aren't settled, since the energy of one of its two charges isn't. At a charge of 0 the defect can capture a hole from the valence-band top, which frees 2.59 eV. The atoms then move, by 3.8 amu^½ Å in mass-weighted distance, and give 0.70 eV to phonons, so the emission peaks at 1.89 eV. Of that relaxation, 0.11 eV is the correction for the cell's size, mostly for the ions' polarisation beyond it. The motion and its forces are only those within the cell. By the forces that set off that motion, the phonons' mean energy is 32 meV, and so the Huang–Rhys factor is 22. That makes the band 0.35 eV wide at half its height in the cold, and 0.47 eV at 300 K. The two states' parabolas cross 1.3 eV up, which is the classical barrier to capture without light. Any error in HSE06's gap passes into these energies.", "At a charge of −1 the extra electrons spread widely from each of the search's usual starting structures that settled in PBEsol, whose conduction band lies too low. So three distorted starting structures were relaxed again at a k-point where that band lies 0.51 eV higher. The lowest structure that kept those electrons localised was relaxed in r²SCAN at the usual k-point, and kept them there too.", "At a charge of 0 the electron is loosely trapped. In our tests such ones came out up to 1.1 eV deeper than in HSE06, so that charge's energy and levels aren't settled.", "These numbers aren't settled, and are only for information. With the Fermi level at the valence-band top, the formation energy came out at 1.33 eV at a charge of 0. A localised carrier's energy is from an orbital of the distorted cell without it, and moves with its band edge from r²SCAN to HSE06. Counted from the valence-band top, the runs put the level (+1/0) at 2.59 eV.", "With the Fermi level less than 1.26 eV above the valence-band top its energy is below zero, so it would form until it had pushed the Fermi level back.", "Only the nearest neighbours are listed, so longer bonds may be left out. HSE06 often makes so wide a gap too narrow, by a few tenths of an eV or, in the widest, by over 2 eV, so levels may lie further from one edge or both than is given, and one just inside the true gap may be missed. The edges' error also passes into the formation energies of charged states, and of those with a shallow or localised carrier."]}, "run_times": {"this_property": ["Our DFT code, r²SCAN single point (8 atoms, 75 k-points): 7 s on 4 vCPUs (AMD EPYC).", "Our DFT code, HSE06 single point (8 atoms, 75 k-points): 27 s on 16 vCPUs (AMD EPYC).", "Our DFT code, r²SCAN single point with band energies (8 atoms, 5×5×5 k-mesh, bands at 4 k-points): 8 s on 4 vCPUs (AMD EPYC).", "Our DFT code, r²SCAN DFPT Γ-point phonons, permittivity and Born charges with their ground state (8 atoms, 75 k-points, further k-points of its own for the field's response): 19 s on 16 vCPUs (AMD EPYC).", "pydefect, finite-size charge corrections, 15 runs: 2 to 3 s each on 4 vCPUs (AMD EPYC), summing to 34 s.", "Its runs, timed or not, include those on the perfect crystal, and any on an element, but not those behind its hull of competing phases."]}}